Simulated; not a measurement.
{"formula": "BaPtAgBi2", "space_group": "P4/nmm", "property": "orbital make-up of the electronic states", "method": {"name": "r²SCAN+rVV10, with Löwdin's projections of the states", "program": "our DFT code", "known_error": "In our tests on 61 crystals, our DFT code and VASP agreed within 0.05 eV on a centre and 1 point on a share nine times in ten, but another choice of orbitals often changes a share by 10 to 60% of itself, and typically moves a centre by 0.1 eV, or by 0.3 for an early metal's d and 0.7 for a metal's p."}, "notes": ["Our DFT code projects the states on free atoms' orbitals, made orthogonal by Löwdin's method, and our own script averages over energy, so counts and shares are approximate.", "A shell's centre is the mean energy of the middle 80% of its filled states, over all its element's atoms, and its marks are the means around their 10% and 90% points. Its count includes its share of the bonds, so a formally empty shell has one too.", "Energies are from the Fermi level, and states are counted down to −12 eV, or −17 for Ba 5p, Bi 6s and Bi 6p. A shell may have gaps between its marks, so its centre is a mean and needn't be a level. Weight in a distant band can pull a mark far out, and the centre too.", "Densities of states are of both spins, and are converged to about 5%, except beside narrow peaks and in dips. Those at the Fermi level are averaged over about 0.1 eV, so beside a steep edge they take in its tail.", "The rest of the states lies in shells that aren't named, such as most elements' outer s, or in no orbital, as between the atoms. Most metals' empty p shells aren't projected on, so their neighbours' counts and shares take in part of that weight.", "The empty d shell of Ba is projected on for the shares, and not for the counts.", "The d shell of Ba is wide enough to take in part of the neighbours' states, so its weight at the Fermi level can be too high.", "These states are calculated without spin–orbit coupling, which would split Ba 5p, Bi 6p and Pt 5d."], "values": {"filled_shells": {"Ba 5p": {"electrons_per_atom": 6.0, "centre_eV": -13.89, "lower_mark_eV": -14.1, "upper_mark_eV": -13.3}, "Pt 5d": {"electrons_per_atom": 9.1, "centre_eV": -3.29, "lower_mark_eV": -4.7, "upper_mark_eV": -1.7}, "Ag 4d": {"electrons_per_atom": 9.9, "centre_eV": -4.81, "lower_mark_eV": -5.3, "upper_mark_eV": -3.9}, "Bi 6s": {"electrons_per_atom": 1.8, "centre_eV": -11.12, "lower_mark_eV": -12.5, "upper_mark_eV": -5.8}, "Bi 6p": {"electrons_per_atom": 3.8, "centre_eV": -2.96, "lower_mark_eV": -5.7, "upper_mark_eV": -0.7}}, "states_at_the_fermi_level_per_eV_per_atom": 0.27, "mean_states_per_eV_per_atom_in_ranges_from_the_fermi_level": {"−1.5 to 0 eV": 0.51, "−0.3 to 0 eV": 0.32, "0 to 0.3 eV": 0.3, "0 to 1.5 eV": 0.26}, "shares_at_the_fermi_level_percent": {"Bi 6p": 52, "Pt 5d": 17, "Ba 5d": 15, "Ag 4d": 3, "Bi 6s": 3, "the rest": 9}, "states_at_the_fermi_level_per_eV_per_atom_of_its_element": {"Ba 5d": 0.21, "Pt 5d": 0.24, "Ag 4d": 0.047, "Bi 6s": 0.021, "Bi 6p": 0.35}}, "structure": {"origin_choice": 2, "cell": {"a": 4.915, "c": 11.289}, "sites": [["Ba", "2c", 0.25, 0.25, 0.2516], ["Pt", "2c", 0.25, 0.25, 0.617], ["Ag", "2a", 0.75, 0.25, 0], ["Bi", "2b", 0.75, 0.25, 0.5], ["Bi", "2c", 0.25, 0.25, 0.8592]], "relaxed_in": "r²SCAN+rVV10", "starting_structure": "a calculated one from the Open Quantum Materials Database"}, "ground_state": {"method": "r²SCAN+rVV10", "program": "our DFT code", "energy_above_hull_meV_per_atom": 0, "magnetic_order": "none"}, "notes_on_the_results": {"notes": ["Within 1.5 eV of the Fermi level the density of states, per eV and atom and averaged over about 0.1 eV, is highest (0.67) at −1.15 eV. Within 1.5 eV of the Fermi level it is lowest (0.16) at +1.35 eV.", "The remaining notes are on the crystal's structure and ground state.", "The crystal's relaxation began in space group P2_1/m with 10 atoms in the primitive cell, and ended within 0.03 Å of the higher symmetry of space group P4/nmm."]}, "run_times": {"this_property": ["Our DFT code, r²SCAN+rVV10 single point with density of states, 2 runs (10 atoms, 196 k-points, 1,176-point k-mesh for the density of states): 51 to 56 s each on 16 vCPUs (AMD EPYC).", "Of these, the runs added for the analysis of the shells (methods run: r²SCAN+rVV10) used 15 vCPU-minutes.", "Of these, the runs added for the analysis of the Fermi level (methods run: r²SCAN+rVV10) used 14 vCPU-minutes.", "A calculation may also rest on runs that weren't added for it."]}}